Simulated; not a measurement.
{"formula": "Ga2AlTe3", "space_group": "C2/m", "property": "band gap under pressure", "method": {"name": "r²SCAN+rVV10, from cells of slightly less and more volume with the shape and atoms relaxed, at 0 K", "program": "dft", "known_error": "In our tests of r²SCAN on nine mostly stiff crystals without moments, the gap's dE/d ln V was on average 1.0 eV from the measured one and its dE/dP 7 meV per GPa, though a soft crystal's error per GPa can be many times that."}, "notes": ["Its molecules, chains or layers are only weakly bound to one another, so the modulus, and any slope per GPa, is rough.", "The slopes leave out spin–orbit coupling, which can change them.", "The remaining notes are on the crystal's structure and ground state.", "The gap in r²SCAN+rVV10 is typically 20 to 30% too narrow, by our tests."], "caution": "The crystal's structure or ground state is in some doubt; see the notes after the results.", "values": {"gap_slope_with_pressure_meV_per_GPa": -115, "gap_slope_with_log_volume_eV": 2.2, "least_direct_gap_slope_with_log_volume_eV": 2.33, "hydrostatic_bulk_modulus_GPa": 19.1}, "structure": {"cell": {"a": 17.677, "b": 4.084, "c": 10.559, "beta": 104.22}, "sites": [["Ga", "4i", 0.1392, 0, 0.4196], ["Ga", "4i", 0.2412, 0, 0.3027], ["Al", "4i", 0.4349, 0, 0.9146], ["Te", "4i", 0.1576, 0, 0.0552], ["Te", "4i", 0.1597, 0, 0.6764], ["Te", "4i", 0.4568, 0, 0.6706]], "relaxed_in": "r²SCAN+rVV10", "starting_structure": "a calculated one from the Open Quantum Materials Database"}, "ground_state": {"method": "r²SCAN+rVV10", "program": "dft", "energy_above_hull_meV_per_atom": 11, "band_gap_eV": 1.26, "band_gap_with_spin_orbit_eV": 1.21, "magnetic_order": "none"}, "notes_on_the_results": {"notes": ["With 2% less and more volume (steps of 0.02 in ln V), and the shape and atoms relaxed, the pressure changes by +0.42 and −0.34 GPa, which is a bulk modulus of 19.1 GPa. Each 1% of volume changes a by 0.60%, b by 0.12% and c by 0.45%, and the angles too.", "The r²SCAN+rVV10 gap changes by −43 meV when squeezed and by +45 meV when stretched, so dE/d ln V is 2.20 eV and dE/dP is −115.3 meV per GPa.", "The least direct gap changes by −49 meV when squeezed and by +45 meV when stretched, so its dE/d ln V is 2.33 eV and its dE/dP is −121.9 meV per GPa.", "The remaining notes are on the crystal's structure and ground state.", "The crystal lies 11 meV per atom above another structure of this formula, one from OQMD in space group C2/m too but with its atoms arranged differently."]}, "run_times": {"this_property": ["r²SCAN+rVV10 relaxation in a fixed cell, 9 runs (12 atoms, 120 k-points): from 12 s (4 steps) to 26 s (5 steps) on 16 vCPUs, summing to 2.7 min.", "r²SCAN+rVV10 single point with band energies, 3 runs (12 atoms, bands at 38 k-points): from 6 s (36 k-points) to 8 s (24 k-points) on 16 vCPUs, summing to 21 s.", "Together these used 49 vCPU-minutes."]}}